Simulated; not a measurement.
{"formula": "Nd5Fe2B6", "space_group": "R-3m", "property": "relaxed structure and formation energy", "method": {"name": "r²SCAN", "program": "our DFT code", "known_error": "On magnetic metals in our tests, it missed measured formation enthalpies by 0.08 eV per atom and volumes by 2% on average. Its competing phases and elements may have used one too. Put on one zero, their energies agreed within 0.13 meV per atom in nine of ten, but about one magnetic run in fifty ended in another state."}, "notes": ["A learned potential took the relaxation's first steps, and DFT finished it. No distortion of lower symmetry was looked for, except any that an order of spins or orbitals brings, so the crystal may be unstable against one.", "The hull is built from a list of measured and predicted phases of these elements, in the same method. Most of those were relaxed by a learned potential and then loosely by DFT, which in a few left the potential's cell as it was.", "The states at the Fermi level are averaged over about 0.1 eV.", "A label such as Nd1 counts that element's sites, in the structure's order.", "Our list of phases has no other structure of this formula, so none was compared.", "Nd is calculated as trivalent, with its 4f electrons held in the core, so their moment and levels are left out. Its PAW file is pslibrary's, regenerated with an added f projector that was set by agreement with VASP.", "Holding 4f in the core leaves false steps in formation energy from one lanthanide to the next. The energy above the hull mostly cancels these steps. r²SCAN puts the magnetic metals Cr, Fe and Co too low in energy beside many of their compounds, so one that has been made can seem unstable, most of all where that element is among its competing phases. In our tests, the formation energies of CoSb, Co₂P, Zr₂Co, HfCo₂, FeGe, FeSi and Cr₃Si lay about 0.1 to 0.2 eV per atom above measured ones, but those of Pt's alloys with Cr or Fe (CrPt₃, FePt, FePt₃ and Fe₃Pt) lay about as far below. A frozen 4f shell overstates the lanthanides' contraction. In our r²SCAN tests against measured cells, insulators' volumes were typically 2% too large with Pr or Nd and 1 to 2% too small with Dy to Tm, against 0.5% too large with Y, La or Lu.", "r²SCAN can give a metal moments that are too large, or that the real one lacks, and can choose the wrong order."], "caution": "Some of these results are doubtful; see the notes after them.", "values": {"formation_energy_eV_per_atom": -0.355, "energy_above_hull_meV_per_atom": 32, "band_gap_eV": 0.0, "states_at_fermi_level_per_eV_per_atom": 0.41, "unenhanced_sommerfeld_coefficient_mJ_per_K2_per_mol_of_atoms": 0.96, "density_g_per_cm3": 6.96, "volume_Å3_per_atom": 16.46, "magnetic_order_without_4f_moments": "antiferromagnetic", "kind_of_order_is_decided_in_this_method": true, "net_moment_without_4f_moments_μB_per_formula_unit": 0.0, "dimensions_of_bonding": 3, "is_polar": false, "nearest_neighbours_Å": {"B–B": 1.81, "Fe–B": 2.15, "Nd–B": 2.74, "Nd–Fe": 3.0}, "neighbours": {"Nd1": "2 Fe at 3.00 Å (180° apart) and 12 Nd (6 at 3.77 and 6 at 3.79 Å)", "Nd2": "6 B at 2.77 Å, 6 Nd (3 at 3.15 and 3 at 3.77 Å) and 4 Fe (1 at 3.23 and 3 at 3.29 Å)", "Nd3": "6 B at 2.74 Å, 6 Nd (3 at 3.15 and 3 at 3.79 Å) and 3 Fe at 3.28 Å", "Fe": "6 B at 2.15 Å and 8 Nd at 3.00 to 3.29 Å", "B": "3 B (1 at 1.81 and 2 at 1.82 Å), 2 Fe at 2.15 Å and 4 Nd (2 at 2.74 and 2 at 2.77 Å)"}, "shortest_distances_of_other_pairs_Å": {"Fe–Fe": 3.9}, "lowest_mixture_of_other_formulas": [{"formula": "Nd2B5", "space_group": "C2/c", "share_of_atoms": 0.646, "formation_energy_eV_per_atom": -0.579, "structure_is_from": "the Materials Project"}, {"formula": "Nd", "share_of_atoms": 0.2}, {"formula": "Fe", "share_of_atoms": 0.154}], "energy_above_that_mixture_meV_per_atom": 18}, "measured": ["Measured: volume 16.09 Å³/atom (diffraction)."], "structure": {"cell": {"a": 5.458, "c": 24.889}, "sites": [["Nd", "3a", 0, 0, 0], ["Nd", "6c", 0, 0, 0.2504], ["Nd", "6c", 0, 0, 0.4177], ["Fe", "6c", 0, 0, 0.1205], ["B", "18g", 0.3339, 0, 0.5]], "relaxed_in": "r²SCAN", "before_relaxation": {"source": "a calculated one from the Materials Project", "space_group": "R-3m", "cell": {"a": 5.455, "c": 24.777}, "sites": [["Nd", "3a", 0, 0, 0], ["Nd", "6c", 0, 0, 0.2506], ["Nd", "6c", 0, 0, 0.4171], ["Fe", "6c", 0, 0, 0.1205], ["B", "18g", 0.335, 0, 0.5]]}}, "notes_on_the_results": {"notes": ["The formation energy is relative to double hcp Nd, ferromagnetic bcc Fe and α-rhombohedral B.", "Such an estimate is often off by about 15 meV per atom. The estimate rests on a structure that a learned potential relaxed, and DFT didn't.", "The relaxed crystal is itself among the listed phases, one from the Materials Project, and the Materials Project or the COD lists a sample in its space group.", "In its magnetic order, a distortion shifts atoms by up to 0.01 Å, which is averaged out in the structure that is given."]}, "run_times": {"relaxation_and_ground_state": ["The learned potential PET-OMat, first guess at the structure, which DFT may not use (13 atoms): 10 s on 4 vCPUs (Intel Xeon).", "Our DFT code, r²SCAN single point, 6 runs (13 atoms): from 16 s (49 k-points, spin-polarised) to 26 s (196 k-points, spin-polarised, light settings) on 4 vCPUs (AMD EPYC), summing to 2.1 min.", "Our DFT code, r²SCAN single point, 15 runs (spin-polarised): from 8 s (13 atoms, 256 k-points, light settings) to 54 s (26 atoms, 128 k-points, light settings) on 16 vCPUs (AMD EPYC), summing to 6.4 min.", "Our DFT code, r²SCAN relaxation, 6 runs: from 9 s (13 atoms, 196 k-points, 6 steps) to 60 s (26 atoms, 108 k-points, spin-polarised, 6 steps) on 16 vCPUs (AMD EPYC), summing to 3.1 min.", "Our DFT code, r²SCAN single point with band energies (26 atoms, 256 k-points, bands at 180 k-points, spin-polarised): 86 s on 16 vCPUs (AMD EPYC).", "Together these used 3.1 vCPU-hours."]}}